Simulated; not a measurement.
{"formula": "C12H9BBr6MoN4O2", "space_group": "P-1", "property": "Bader charges", "method": {"name": "r²SCAN+rVV10, with Bader's analysis of the density", "program": "our DFT code", "known_error": "In our tests on over 100 crystals, our DFT code's and VASP's mean charges of an element differed by 0.01 e in the median, and by about 0.3 e at most, in perchlorates, where our DFT code's match a calculation with all the electrons."}, "notes": ["Sites are numbered by element in the order of the structure's list, and are given only where an element's atoms differ by 0.05 e or more.", "A Bader charge is not an oxidation state: in a salt it's usually smaller, and in an alloy it also counts how the atoms share the space.", "Our own script averages the atoms' charges, and gives any maximum of the density on a bond between two like atoms of a non-metal or metalloid to those atoms.", "The remaining notes are on the crystal's structure and ground state.", "In a crystal of molecules, the gap in r²SCAN+rVV10 was typically 35 to 45% narrower than by G₀W₀ in our tests."], "structure": {"cell": {"a": 8.38, "b": 10.074, "c": 12.845, "alpha": 90.88, "beta": 87.44, "gamma": 70.75}, "sites": [["Mo", "2i", 0.231, 0.3408, 0.2302], ["B", "2i", 0.2113, 0.0659, 0.216], ["C", "2i", 0.0274, 0.5542, 0.6965], ["C", "2i", 0.0385, 0.5193, 0.8035], ["C", "2i", 0.0747, 0.5065, 0.3582], ["C", "2i", 0.113, 0.6492, 0.6474], ["C", "2i", 0.2263, 0.9977, 0.4161], ["C", "2i", 0.2285, 0.4415, 0.1018], ["C", "2i", 0.2721, 0.0574, 0.5031], ["C", "2i", 0.2999, 0.1783, 0.4661], ["C", "2i", 0.3405, 0.0249, 0.8928], ["C", "2i", 0.3634, 0.4545, 0.2719], ["C", "2i", 0.4063, 0.8786, 0.8788], ["C", "2i", 0.4745, 0.071, 0.862], ["O", "2i", 0.2278, 0.5072, 0.0284], ["O", "2i", 0.4454, 0.5219, 0.2964], ["N", "2i", 0.2262, 0.0795, 0.3346], ["N", "2i", 0.2716, 0.1917, 0.3649], ["N", "2i", 0.3906, 0.0415, 0.1658], ["N", "2i", 0.4324, 0.1607, 0.1575], ["H", "2i", 0.0508, 0.697, 0.5781], ["H", "2i", 0.0482, 0.4134, 0.8249], ["H", "2i", 0.076, 0.6098, 0.3365], ["H", "2i", 0.1039, 0.4785, 0.4379], ["H", "2i", 0.1014, 0.5706, 0.8545], ["H", "2i", 0.1249, 0.1843, 0.1867], ["H", "2i", 0.1497, 0.9797, 0.1915], ["H", "2i", 0.118, 0.7324, 0.7012], ["H", "2i", 0.2439, 0.5875, 0.6239], ["Br", "2i", 0.1221, 0.1332, 0.9374], ["Br", "2i", 0.1728, 0.8343, 0.4053], ["Br", "2i", 0.2891, 0.9941, 0.6383], ["Br", "2i", 0.2993, 0.7476, 0.9055], ["Br", "2i", 0.3774, 0.3013, 0.5412], ["Br", "2i", 0.4759, 0.2526, 0.8478]], "relaxed_in": "r²SCAN+rVV10", "starting_structure": "a measured one from the Crystallography Open Database"}, "values": {"mean_charges_e": {"Mo": 1.55, "B": 2.07, "C": 0.27, "O": -1.23, "N": -0.92, "H": -0.1, "Br": 0.04}, "charges_of_unlike_sites_e": {"C1": -0.12, "C2": -0.19, "C3": -0.19, "C4": 0.0, "C5": 0.49, "C6": 0.86, "C7": 0.0, "C8": 0.52, "C9": 0.0, "C10": 0.83, "C11": 0.5, "C12": 0.5, "N1": -1.03, "N2": -0.81, "N3": -1.02, "N4": -0.81, "H1": 0.02, "H2": 0.07, "H3": 0.04, "H4": 0.06, "H5": 0.06, "H6": -0.61, "H7": -0.61, "H8": 0.03, "H9": 0.04, "Br1": 0.02, "Br2": 0.04, "Br3": 0.01, "Br4": 0.04, "Br5": 0.04, "Br6": 0.08}, "mean_basin_volumes_Å3": {"Mo": 12.7, "B": 2.5, "C": 9.5, "O": 20.5, "N": 11.0, "H": 7.4, "Br": 35.6}}, "ground_state": {"method": "r²SCAN+rVV10", "program": "our DFT code", "energy_above_hull_meV_per_atom": 492, "magnetic_order": "none"}, "notes_on_the_results": {"notes": ["The basins leave out 3% of the cell, where the density is under 0.001 electrons per bohr³.", "The remaining notes are on the crystal's structure and ground state.", "Its volume ends 7% smaller than in the measured structure from which it began. The calculation leaves out thermal and zero-point expansion."]}, "run_times": {"this_property": ["Our DFT code, r²SCAN+rVV10 single point with Bader charges (70 atoms, 48 k-points): 82 s on 16 vCPUs (Intel Xeon)."]}}